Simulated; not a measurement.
{"formula": "BaMg2Zn", "space_group": "R3m", "property": "relaxed structure and formation energy", "method": {"name": "r²SCAN", "program": "dft", "known_error": "On alloys and other crystals with few anions or none in our tests, it missed measured formation enthalpies by 0.05 eV per atom and volumes by 1.5% on average. Its competing phases and elements may have used any of our builds. Put on one zero, their energies agreed within 0.13 meV per atom in nine of ten, but about one magnetic run in fifty ended in another state."}, "notes": ["A learned potential took the relaxation's first steps, and DFT finished it. No distortion of lower symmetry was looked for, except any that an order of spins or orbitals brings, so the crystal may be unstable against one.", "The hull is built from a list of measured and predicted phases of these elements, in the same method. Most of those were relaxed by a learned potential and then loosely by DFT, which in a few left the potential's cell as it was.", "The states at the Fermi level are averaged over about 0.1 eV.", "A label such as Mg1 counts that element's sites, in the structure's order.", "The formation energy is relative to bcc Ba, hcp Mg and hcp Zn."], "caution": "Some of these results are doubtful; see the notes after them.", "structure": {"cell": {"a": 4.832, "c": 18.59}, "sites": [["Ba", "3a", 0, 0, 0], ["Mg", "3a", 0, 0, 0.1943], ["Mg", "3a", 0, 0, 0.4791], ["Zn", "3a", 0, 0, 0.8094]], "relaxed_in": "r²SCAN", "before_relaxation": {"source": "a calculated one from the Alexandria database", "space_group": "R3m", "cell": {"a": 4.885, "c": 18.284}, "sites": [["Ba", "3a", 0, 0, 0], ["Mg", "3a", 0, 0, 0.1962], ["Mg", "3a", 0, 0, 0.4785], ["Zn", "3a", 0, 0, 0.8072]]}}, "values": {"formation_energy_eV_per_atom": -0.079, "energy_above_hull_meV_per_atom": 64, "cohesive_energy_eV_per_atom": 1.81, "band_gap_eV": 0.0, "states_at_fermi_level_per_eV_per_atom": 0.62, "unenhanced_sommerfeld_coefficient_mJ_per_K2_per_mol_of_atoms": 1.45, "density_g_per_cm3": 3.33, "volume_Å3_per_atom": 31.33, "magnetic_order": "ferromagnetic", "kind_of_order_is_decided_in_this_method": false, "net_moment_μB_per_formula_unit": 0.35, "dimensions_of_bonding": 3, "is_polar": true, "nearest_neighbours_Å": {"Mg–Zn": 2.79, "Mg–Mg": 2.93, "Ba–Zn": 3.54}, "neighbours": {"Ba": "4 Zn (1 at 3.54 and 3 at 3.85 Å) and 7 Mg (1 at 3.61, 3 at 3.80 and 3 at 3.89 Å)", "Mg1": "3 Mg at 2.93 Å, 3 Zn at 2.95 Å and 4 Ba (1 at 3.61 and 3 at 3.80 Å)", "Mg2": "3 Zn at 2.79 Å, 3 Mg at 2.93 Å and 3 Ba at 3.89 Å", "Zn": "6 Mg (3 at 2.79 and 3 at 2.95 Å) and 4 Ba (1 at 3.54 and 3 at 3.85 Å)"}, "lowest_mixture_of_other_formulas": [{"formula": "BaMg2", "space_group": "P6_3/mmc", "share_of_atoms": 0.577, "formation_energy_eV_per_atom": -0.097, "structure_is_from": "the Materials Project"}, {"formula": "BaZn5", "space_group": "Cmcm", "share_of_atoms": 0.269, "formation_energy_eV_per_atom": -0.26, "structure_is_from": "the Materials Project"}, {"formula": "BaMg9Zn2", "space_group": "I4_1/amd", "share_of_atoms": 0.154, "formation_energy_eV_per_atom": -0.113, "structure_is_from": "Alexandria"}], "energy_above_that_mixture_meV_per_atom": 64}, "notes_on_the_results": {"notes": ["Another structure of this formula, one from OQMD in space group Cmcm, lies 59 meV per atom below the crystal. That structure has a formation energy of −0.138 eV per atom and 29.4 Å³ per atom, and is listed with 8 atoms in its primitive cell. On its own mesh of k-points, that structure's gap is zero in r²SCAN.", "The magnetic order is undecided, since no order with opposed spins was tried. DFT often gives a metal weak moments that the real one lacks, so this one's may not be real."]}, "run_times": {"relaxation_and_ground_state": ["The learned potential PET-MAD, first guess at the structure, which DFT may not use (4 atoms): 9 s on 4 vCPUs (AMD EPYC).", "r²SCAN single point, 4 runs (4 atoms): from 7 s (320 k-points, light settings) to 15 s (320 k-points, spin-polarised, light settings) on 4 vCPUs (Intel Xeon), summing to 48 s.", "r²SCAN relaxation, 2 runs (4 atoms, 320 k-points): 12 s (3 steps) and 34 s (spin-polarised, 5 steps) on 4 vCPUs (Intel Xeon).", "r²SCAN relaxation, 2 runs (4 atoms, 1,936 k-points, 5 steps): 10 s and 67 s (spin-polarised) on 16 vCPUs.", "r²SCAN single point with band energies (4 atoms, 1,936 k-points, bands at 196 k-points, spin-polarised): 16 s on 16 vCPUs (AMD EPYC).", "Together these used 32 vCPU-minutes."]}}